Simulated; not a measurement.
{"formula": "C14H13BrClN3O3", "space_group": "P-1", "property": "electric field gradients and quadrupole couplings", "method": {"name": "r²SCAN+rVV10", "program": "dft", "known_error": "In our tests on 74 crystals, 83 quadrupole couplings of various elements lay typically 10% from the measured ones, and within 25% four times in five, though small ones can be far off."}, "notes": ["The gradients are for atoms at rest. Vzz is the tensor's principal value of largest size. A coupling is the size of eQVzz/h, for the isotope's tabulated quadrupole moment Q (Stone, IAEA, INDC(NDS)-0833, 2021). A site's number counts its element's sites in the structure's order.", "Our tests had no ²H, and no ¹⁴N in a molecule. Where water or a CH₃, NH₃ or NH₄ group turns, a measured coupling is an average, and can be far smaller.", "The remaining notes are on the crystal's structure and ground state.", "In a crystal of molecules, the gap in r²SCAN+rVV10 was typically 35 to 45% narrower than by G₀W₀ in our tests."], "caution": "Some of these results are doubtful; see the notes after them.", "values": {"sites": {"C1": {"Vzz_1e21_V_per_m2": 2.39, "asymmetry": 0.11}, "C2": {"Vzz_1e21_V_per_m2": -2.75, "asymmetry": 0.11}, "C3": {"Vzz_1e21_V_per_m2": 1.41, "asymmetry": 0.64}, "C4": {"Vzz_1e21_V_per_m2": 2.78, "asymmetry": 0.95}, "C5": {"Vzz_1e21_V_per_m2": -3.22, "asymmetry": 0.99}, "C6": {"Vzz_1e21_V_per_m2": 3.0, "asymmetry": 0.54}, "C7": {"Vzz_1e21_V_per_m2": 2.49, "asymmetry": 0.44}, "C8": {"Vzz_1e21_V_per_m2": 3.11, "asymmetry": 0.72}, "C9": {"Vzz_1e21_V_per_m2": 4.28, "asymmetry": 0.12}, "C10": {"Vzz_1e21_V_per_m2": 3.04, "asymmetry": 0.56}, "C11": {"Vzz_1e21_V_per_m2": 3.02, "asymmetry": 0.53}, "C12": {"Vzz_1e21_V_per_m2": 2.74, "asymmetry": 0.6}, "C13": {"Vzz_1e21_V_per_m2": 3.28, "asymmetry": 0.12}, "C14": {"Vzz_1e21_V_per_m2": 3.11, "asymmetry": 0.11}, "H1": {"Vzz_1e21_V_per_m2": 2.85, "asymmetry": 0.08, "isotope": "2H", "quadrupole_coupling_size_MHz": 0.197, "highest_NQR_line_MHz": 0.152}, "H2": {"Vzz_1e21_V_per_m2": 2.5, "asymmetry": 0.21, "isotope": "2H", "quadrupole_coupling_size_MHz": 0.173, "highest_NQR_line_MHz": 0.138}, "H3": {"Vzz_1e21_V_per_m2": 2.65, "asymmetry": 0.08, "isotope": "2H", "quadrupole_coupling_size_MHz": 0.183, "highest_NQR_line_MHz": 0.141}, "H4": {"Vzz_1e21_V_per_m2": 2.45, "asymmetry": 0.09, "isotope": "2H", "quadrupole_coupling_size_MHz": 0.169, "highest_NQR_line_MHz": 0.13}, "H5": {"Vzz_1e21_V_per_m2": 4.04, "asymmetry": 0.14, "isotope": "2H", "quadrupole_coupling_size_MHz": 0.279, "highest_NQR_line_MHz": 0.219}, "H6": {"Vzz_1e21_V_per_m2": 2.69, "asymmetry": 0.09, "isotope": "2H", "quadrupole_coupling_size_MHz": 0.186, "highest_NQR_line_MHz": 0.143}, "H7": {"Vzz_1e21_V_per_m2": 2.73, "asymmetry": 0.24, "isotope": "2H", "quadrupole_coupling_size_MHz": 0.189, "highest_NQR_line_MHz": 0.153}, "H8": {"Vzz_1e21_V_per_m2": 2.76, "asymmetry": 0.07, "isotope": "2H", "quadrupole_coupling_size_MHz": 0.191, "highest_NQR_line_MHz": 0.147}, "H9": {"Vzz_1e21_V_per_m2": 2.76, "asymmetry": 0.09, "isotope": "2H", "quadrupole_coupling_size_MHz": 0.191, "highest_NQR_line_MHz": 0.147}, "H10": {"Vzz_1e21_V_per_m2": 2.81, "asymmetry": 0.08, "isotope": "2H", "quadrupole_coupling_size_MHz": 0.194, "highest_NQR_line_MHz": 0.149}, "H11": {"Vzz_1e21_V_per_m2": 2.71, "asymmetry": 0.09, "isotope": "2H", "quadrupole_coupling_size_MHz": 0.187, "highest_NQR_line_MHz": 0.144}, "H12": {"Vzz_1e21_V_per_m2": 2.74, "asymmetry": 0.09, "isotope": "2H", "quadrupole_coupling_size_MHz": 0.189, "highest_NQR_line_MHz": 0.146}, "H13": {"Vzz_1e21_V_per_m2": 2.89, "asymmetry": 0.04, "isotope": "2H", "quadrupole_coupling_size_MHz": 0.2, "highest_NQR_line_MHz": 0.152}, "O1": {"Vzz_1e21_V_per_m2": 13.9, "asymmetry": 0.52, "isotope": "17O", "quadrupole_coupling_size_MHz": 8.62, "highest_NQR_line_MHz": 2.47}, "O2": {"Vzz_1e21_V_per_m2": -17.4, "asymmetry": 0.83, "isotope": "17O", "quadrupole_coupling_size_MHz": 10.8, "highest_NQR_line_MHz": 2.93}, "O3": {"Vzz_1e21_V_per_m2": -15.3, "asymmetry": 0.15, "isotope": "17O", "quadrupole_coupling_size_MHz": 9.45, "highest_NQR_line_MHz": 2.82}, "N1": {"Vzz_1e21_V_per_m2": -9.67, "asymmetry": 0.47, "isotope": "14N", "quadrupole_coupling_size_MHz": 4.78, "highest_NQR_line_MHz": 4.15}, "N2": {"Vzz_1e21_V_per_m2": -8.36, "asymmetry": 0.79, "isotope": "14N", "quadrupole_coupling_size_MHz": 4.13, "highest_NQR_line_MHz": 3.92}, "N3": {"Vzz_1e21_V_per_m2": -10.2, "asymmetry": 0.4, "isotope": "14N", "quadrupole_coupling_size_MHz": 5.05, "highest_NQR_line_MHz": 4.29}, "Br": {"Vzz_1e21_V_per_m2": 76.6, "asymmetry": 0.12, "isotope": "79Br", "quadrupole_coupling_size_MHz": 572, "highest_NQR_line_MHz": 287}, "Cl": {"Vzz_1e21_V_per_m2": 35.2, "asymmetry": 0.08, "Vzz_axis": "towards a neighbouring C", "isotope": "35Cl", "quadrupole_coupling_size_MHz": 69.5, "highest_NQR_line_MHz": 34.8}}}, "structure": {"cell": {"a": 7.223, "b": 8.513, "c": 12.092, "alpha": 81.13, "beta": 76.9, "gamma": 84.14}, "sites": [["C", "2i", 0.0137, 0.3656, 0.3184], ["C", "2i", 0.0293, 0.1905, 0.1742], ["C", "2i", 0.0673, 0.3368, 0.2041], ["C", "2i", 0.0594, 0.9222, 0.7386], ["C", "2i", 0.0715, 0.7506, 0.5985], ["C", "2i", 0.1087, 0.8954, 0.6252], ["C", "2i", 0.1597, 0.4586, 0.1188], ["C", "2i", 0.3514, 0.5137, 0.8229], ["C", "2i", 0.3833, 0.8697, 0.1081], ["C", "2i", 0.3853, 0.2905, 0.4587], ["C", "2i", 0.4201, 0.1088, 0.3337], ["C", "2i", 0.4544, 0.637, 0.7361], ["C", "2i", 0.4796, 0.4019, 0.3745], ["C", "2i", 0.4864, 0.7872, 0.7571], ["H", "2i", 0.0396, 0.4787, 0.3407], ["H", "2i", 0.1383, 0.2531, 0.0171], ["H", "2i", 0.18, 0.5714, 0.1456], ["H", "2i", 0.1814, 0.9843, 0.5595], ["H", "2i", 0.1744, 0.9026, 0.0252], ["H", "2i", 0.3075, 0.8195, 0.1933], ["H", "2i", 0.3159, 0.6535, 0.9588], ["H", "2i", 0.3296, 0.3174, 0.5456], ["H", "2i", 0.3896, 0.9977, 0.1059], ["H", "2i", 0.3956, -0.0104, 0.3209], ["H", "2i", 0.4372, 0.8268, 0.8405], ["H", "2i", 0.5275, 0.8139, 0.092], ["H", "2i", 0.4981, 0.4819, 0.6073], ["O", "2i", 0.073, 0.1592, 0.0653], ["O", "2i", 0.2937, 0.8381, 0.0209], ["O", "2i", 0.314, 0.3896, 0.7962], ["N", "2i", 0.2148, 0.4318, 0.0138], ["N", "2i", 0.3035, 0.5451, 0.9342], ["N", "2i", 0.3564, 0.1457, 0.4394], ["Br", "2i", 0.1291, 0.1125, 0.7763], ["Cl", "2i", 0.136, 0.7164, 0.4563]], "relaxed_in": "r²SCAN+rVV10", "starting_structure": "a measured one from the Crystallography Open Database"}, "ground_state": {"method": "r²SCAN+rVV10", "program": "dft", "energy_above_hull_meV_per_atom": 330, "magnetic_order": "none"}, "notes_on_the_results": {"notes": ["By Löwdin's projections, Cl's p orbital along the axis of Vzz holds 1.28 electrons, and the two across it 1.94 each on average. These counts move charge from anions to cations, so they compare only between sites with like neighbours, and to about 0.03 electron. In our tests such counts followed large changes of a gradient, but not always those of about 10%.", "Where the asymmetry is near 1, Vzz's sign and axis say little.", "The remaining notes are on the crystal's structure and ground state.", "Its volume ends 7% smaller than in the measured structure from which it began. The calculation leaves out thermal and zero-point expansion."]}, "run_times": {"this_property": ["r²SCAN+rVV10 single point with electric field gradients (70 atoms, 60 k-points): 24 s on 16 vCPUs (AMD EPYC).", "r²SCAN+rVV10 single point (70 atoms, 60 k-points): 31 s on 16 vCPUs (AMD EPYC).", "Together these used 15 vCPU-minutes."]}}